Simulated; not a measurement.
{"formula": "CeVO4F", "space_group": "C2/m", "property": "electric field gradients and quadrupole couplings", "method": {"name": "r²SCAN", "program": "dft", "known_error": "In our tests on 74 crystals, 83 quadrupole couplings of various elements lay typically 10% from the measured ones, and within 25% four times in five, though small ones can be far off."}, "notes": ["The gradients are for atoms at rest. Vzz is the tensor's principal value of largest size. A coupling is the size of eQVzz/h, for the isotope's tabulated quadrupole moment Q (Stone, IAEA, INDC(NDS)-0833, 2021). A site's number counts its element's sites in the structure's order.", "Spin–orbit coupling is left out, which can move the gradients at and beside Ce. In our tests it moved some heavy elements' by next to nothing, and Bi's in Bi₂Se₃ by over half.", "The remaining notes are on the crystal's structure and ground state.", "The gap in r²SCAN is typically 20 to 30% too narrow, by our tests."], "caution": "Some of these results are doubtful; see the notes after them.", "values": {"sites": {"Ce": {"Vzz_1e21_V_per_m2": -8.09, "asymmetry": 0.74}, "V": {"Vzz_1e21_V_per_m2": 4.58, "asymmetry": 0.46, "Vzz_axis": "along b", "isotope": "51V", "quadrupole_coupling_size_MHz": 5.76, "highest_NQR_line_MHz": 1.21}, "O1": {"Vzz_1e21_V_per_m2": -2.26, "asymmetry": 0.94, "isotope": "17O", "quadrupole_coupling_size_MHz": 1.4, "highest_NQR_line_MHz": 0.374}, "O2": {"Vzz_1e21_V_per_m2": 2.4, "asymmetry": 0.85, "isotope": "17O", "quadrupole_coupling_size_MHz": 1.48, "highest_NQR_line_MHz": 0.402}, "O3": {"Vzz_1e21_V_per_m2": -3.24, "asymmetry": 0.36, "isotope": "17O", "quadrupole_coupling_size_MHz": 2.0, "highest_NQR_line_MHz": 0.586}, "F": {"Vzz_1e21_V_per_m2": 3.49, "asymmetry": 0.2}}}, "structure": {"cell": {"a": 9.414, "b": 7.16, "c": 6.767, "beta": 107.69}, "sites": [["Ce", "4i", 0.2157, 0, 0.1173], ["V", "4i", 0.3496, 0, 0.7178], ["O", "4i", 0.2558, 0, 0.4637], ["O", "4i", 0.4647, 0, 0.2415], ["O", "8j", 0.2005, 0.3157, 0.1515], ["F", "4i", 0.018, 0, 0.8266]], "relaxed_in": "r²SCAN", "starting_structure": "a calculated one from the Alexandria database"}, "ground_state": {"method": "r²SCAN", "program": "dft", "energy_above_hull_meV_per_atom": 0, "magnetic_order": "none"}, "notes_on_the_results": {"notes": ["By Löwdin's projections, V's d orbitals hold 3.25 electrons, and dxy + dx²−y² − (dxz + dyz)/2 − dz² is +0.11, with z along the axis of Vzz. These counts move charge from anions to cations, so they compare only between sites with like neighbours, and to about 0.03 electron. A positive imbalance makes Vzz more positive, but uneven p orbitals, which aren't counted, often outweigh it.", "Where the asymmetry is near 1, Vzz's sign and axis say little."]}, "run_times": {"this_property": ["r²SCAN single point with electric field gradients (14 atoms, 192 k-points): 38 s on 4 vCPUs (AMD EPYC).", "r²SCAN single point (14 atoms, 192 k-points): 57 s on 4 vCPUs (Intel Xeon).", "Together these used 6.3 vCPU-minutes."]}}